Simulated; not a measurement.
{"material": "amorphous Sn₀.₆Al₀.₄O₁.₈ on 4H-SiC", "family": "amorphous insulators on GaN and silicon carbide", "design": {"channel": "4H-SiC", "host": "Sn", "guest": "Al", "share": 0.4, "nitrogen": 0}, "what": "one cell of amorphous Sn₀.₆Al₀.₄O₁.₈", "formula": "Al16Sn24O72", "method": "Quenched from the melt with the learned potential PET-MAD, which also gave the vibrations, and relaxed with its cell in r²SCAN (our DFT code). The gap with vibrations is from one snapshot, so its difference from the gap at rest is noisy. A gap is at Γ. It passes over one filled level for every 20 anions, and up to as many empty ones that are spread over fewer than ten atoms. The optical permittivity is from r²SCAN in VASP.", "check_against_measurements": {"summary": "Barriers for holes were compared with 18 photoemission values from three groups, mostly of simple oxides on GaN. A change of insulator within one group's values was 0.63 eV off, against 1.03 eV for predicting no change, but among the metal oxides alone it was hardly better than predicting no change. Barriers for electrons failed the same check (1.6 eV off, no better than no change), and oxynitrides, the interface's own dipole and the other properties are unchecked.", "properties": {"barrier for holes": {"bar": "missed, with an error in a change of 0.63 eV, where 0.5 was allowed and predicting no change gives 1.03", "least_change_taken_as_resolved": "0.65 eV"}}, "failed": {"barrier for electrons": "an error in a change of 1.63 eV, against a bar of 0.50 and 1.60 for predicting no change"}}, "known_limit": "Against 12 measured cases on GaN and SiC, ten of this method's conduction edges were within about 0.8 eV, as often high as low. MgO's was about 3 eV too low, and that of an oxide of Al and Ti 1.5 eV too high. So a change in the barrier for electrons between insulators was no better than predicting none.", "caveats": ["By our own rule, a cell is partly crystallised if its cations' strongest Bragg peak is over half a perfect crystal's. Glassy ones have 0.15 to 0.4 of it, and some lie between.", "The hybrid's gaps of these glasses can miss those of real films by about 2 eV either way. Silica's is 9.9 eV against a measured 8.9 (Afanas'ev and Stesmans, 2000), and MgO's barriers on GaN are 2.3 eV for holes and 0.1 for electrons, against a measured 1.2 and 2.8 (Supardan and colleagues, 2019)."], "quench_ps": 14.4, "partly_crystallised": false, "density_g_cm3": 4.998, "optical_permittivity_zz": 3.493, "gap_ev": {"r2scan": 2.002, "hse06": 3.069, "dielectric_dependent_pbe0": 4.163, "dielectric_dependent_pbe0_with_vibrations": 4.017}, "cations": {"Al": {"anions_around": 4.75, "median_bond_angstrom": 1.834}, "Sn": {"anions_around": 5.458, "median_bond_angstrom": 2.057}}, "largest_force_left_ev_angstrom": 0.032, "structure_from_learned_potential": {"lattice_angstrom": [[11.382, 0.0, 0.0], [0.0, 11.382, 0.0], [0.0, 0.0, 11.382]], "sites_fractional": [["O", 0.9009, 0.022, 0.725], ["O", 0.6859, 0.9505, 0.6776], ["O", 0.1486, 0.4197, 0.9226], ["Sn", 0.8141, 0.8769, 0.3701], ["O", 0.5944, 0.1663, 0.7907], ["Sn", 0.8839, 0.4881, 0.6454], ["Sn", 0.234, 0.1672, 0.1752], ["O", 0.3351, 0.0358, 0.1177], ["Sn", 0.1817, 0.2446, 0.512], ["O", 0.1842, 0.8508, 0.7064], ["O", 0.072, 0.6139, 0.2659], ["O", 0.8748, 0.0254, 0.465], ["O", 0.8019, 0.7737, 0.7917], ["O", 0.7333, 0.1935, 0.589], ["O", 0.7972, 0.5464, 0.1879], ["Sn", 0.3622, 0.6972, 0.4839], ["Al", 0.3502, 0.9504, 0.9839], ["Sn", 0.5405, 0.4507, 0.8362], ["O", 0.9813, 0.9249, 0.9329], ["Sn", 0.9548, 0.1195, 0.2216], ["O", 0.9098, 0.7813, 0.1286], ["Al", 0.7295, 0.053, 0.1002], ["Al", 0.0892, 0.5361, 0.4204], ["Sn", 0.4491, 0.5751, 0.2519], ["O", 0.1633, 0.7989, 0.0524], ["O", 0.1342, 0.1449, 0.6769], ["O", 0.6301, 0.1784, 0.0834], ["O", 0.24, 0.6349, 0.9131], ["Al", 0.6282, 0.883, 0.5496], ["O", 0.1787, 0.6568, 0.4819], ["O", 0.0051, 0.2215, 0.5048], ["O", 0.5975, 0.2245, 0.3708], ["Al", 0.7306, 0.6759, 0.1501], ["O", 0.3637, 0.2216, 0.5438], ["O", 0.973, 0.6009, 0.547], ["O", 0.3937, 0.0256, 0.3491], ["Sn", 0.143, 0.8582, 0.8795], ["O", 0.2389, 0.2613, 0.0269], ["Al", 0.6978, 0.2631, 0.7148], ["O", 0.3238, 0.588, 0.1362], ["O", 0.8711, 0.1268, 0.0654], ["Al", 0.8299, 0.8742, 0.6701], ["O", 0.2955, 0.8574, 0.5181], ["O", 0.738, 0.9992, 0.9452], ["O", 0.4401, 0.0187, 0.7073], ["Sn", 0.731, 0.1323, 0.4324], ["Sn", 0.5307, 0.8274, 0.2004], ["Al", 0.2958, 0.7057, 0.0433], ["Al", 0.081, 0.3019, 0.0096], ["O", 0.9792, 0.8586, 0.6069], ["O", 0.5714, 0.6601, 0.1457], ["O", 0.3279, 0.8387, 0.8731], ["Sn", 0.0898, 0.719, 0.6244], ["O", 0.1465, 0.4137, 0.5041], ["Sn", 0.4318, 0.1931, 0.3706], ["Sn", 0.3738, 0.8537, 0.6964], ["O", 0.2611, 0.2395, 0.3393], ["O", 0.9393, 0.3748, 0.0437], ["O", 0.4523, 0.3668, 0.9738], ["O", 0.5523, 0.8318, 0.8385], ["O", 0.67, 0.4144, 0.972], ["O", 0.2246, 0.8122, 0.2806], ["O", 0.0704, 0.2445, 0.1617], ["O", 0.304, 0.238, 0.81], ["Sn", 0.008, 0.0472, 0.583], ["Al", 0.177, 0.1458, 0.826], ["O", 0.143, 0.5736, 0.7222], ["O", 0.8331, 0.4003, 0.5128], ["O", 0.216, 0.0206, 0.9074], ["O", 0.7061, 0.7883, 0.2592], ["O", 0.3945, 0.5417, 0.4151], ["Sn", 0.2404, 0.9494, 0.3776], ["O", 0.1535, 0.0583, 0.478], ["Al", 0.4877, 0.093, 0.1012], ["O", 0.5019, 0.8042, 0.5738], ["Sn", 0.4385, 0.1973, 0.7046], ["O", 0.9821, 0.842, 0.3519], ["O", 0.9968, 0.5978, 0.0129], ["Sn", 0.8316, 0.3911, 0.9059], ["O", 0.3534, 0.6767, 0.6673], ["O", 0.3636, 0.4622, 0.8056], ["O", 0.7474, 0.4182, 0.7424], ["O", 0.851, 0.2268, 0.3248], ["Sn", 0.9612, 0.5119, 0.1698], ["O", 0.7647, 0.8054, 0.5315], ["O", 0.1139, 0.0358, 0.2376], ["Al", 0.9264, 0.3262, 0.4198], ["O", 0.0316, 0.7213, 0.8341], ["Sn", 0.8976, 0.0818, 0.893], ["O", 0.8136, 0.2313, 0.8344], ["O", 0.046, 0.1904, 0.9015], ["O", 0.545, 0.3431, 0.6956], ["O", 0.5465, 0.4321, 0.2427], ["O", 0.4541, 0.7448, 0.3308], ["Sn", 0.5655, 0.3371, 0.1062], ["Al", 0.0864, 0.5646, 0.8798], ["Sn", 0.9037, 0.7579, 0.9533], ["Al", 0.3001, 0.3618, 0.9174], ["O", 0.4023, 0.8221, 0.076], ["Al", 0.2879, 0.589, 0.772], ["O", 0.4335, 0.2203, 0.1843], ["O", 0.9464, 0.4923, 0.8108], ["O", 0.4733, 0.042, 0.9523], ["O", 0.7367, 0.71, 0.9944], ["O", 0.809, 0.0136, 0.2393], ["Sn", 0.598, 0.9964, 0.8293], ["Al", 0.6619, 0.7278, 0.855], ["O", 0.5888, 0.9827, 0.1536], ["O", 0.5947, 0.604, 0.8047], ["Sn", 0.0674, 0.7846, 0.2108], ["O", 0.9976, 0.428, 0.3285], ["O", 0.651, 0.9723, 0.4225]]}, "structure_after_r2scan": {"lattice_angstrom": [[11.357, -0.024, -0.026], [-0.024, 11.696, 0.162], [-0.026, 0.162, 11.09]], "sites_fractional": [["O", 0.9057, 0.0224, 0.7233], ["O", 0.6891, 0.9523, 0.6759], ["O", 0.1477, 0.4207, 0.9228], ["Sn", 0.8181, 0.8804, 0.3685], ["O", 0.5984, 0.1571, 0.7847], ["Sn", 0.8853, 0.4859, 0.6414], ["Sn", 0.2346, 0.1664, 0.178], ["O", 0.3314, 0.0385, 0.1152], ["Sn", 0.1822, 0.2489, 0.5132], ["O", 0.1846, 0.8503, 0.7025], ["O", 0.07, 0.6139, 0.2702], ["O", 0.8771, 0.0266, 0.4613], ["O", 0.8, 0.7752, 0.7898], ["O", 0.7455, 0.195, 0.5898], ["O", 0.7971, 0.5487, 0.1958], ["Sn", 0.3594, 0.6976, 0.4824], ["Al", 0.3474, 0.9518, 0.9848], ["Sn", 0.5396, 0.45, 0.8322], ["O", 0.9781, 0.9237, 0.9328], ["Sn", 0.9549, 0.1211, 0.2272], ["O", 0.9093, 0.7711, 0.1308], ["Al", 0.7285, 0.0553, 0.1002], ["Al", 0.0881, 0.5357, 0.4248], ["Sn", 0.4529, 0.5768, 0.2531], ["O", 0.1622, 0.7972, 0.0506], ["O", 0.123, 0.161, 0.6763], ["O", 0.6276, 0.1771, 0.0845], ["O", 0.24, 0.632, 0.9126], ["Al", 0.6286, 0.8848, 0.5481], ["O", 0.1774, 0.6561, 0.4834], ["O", 0.0145, 0.2106, 0.4711], ["O", 0.5947, 0.2241, 0.3775], ["Al", 0.7368, 0.6788, 0.1554], ["O", 0.3637, 0.2224, 0.5486], ["O", 0.9698, 0.6021, 0.5418], ["O", 0.3872, 0.0315, 0.3512], ["Sn", 0.1386, 0.8621, 0.876], ["O", 0.2365, 0.2612, 0.0266], ["Al", 0.698, 0.2624, 0.7136], ["O", 0.3275, 0.5982, 0.1359], ["O", 0.8704, 0.13, 0.0649], ["Al", 0.8317, 0.8772, 0.6688], ["O", 0.2993, 0.8539, 0.5162], ["O", 0.7384, 0.0007, 0.9456], ["O", 0.4376, 0.0155, 0.7069], ["Sn", 0.7302, 0.1312, 0.4342], ["Sn", 0.5356, 0.8262, 0.2006], ["Al", 0.2994, 0.7126, 0.0357], ["Al", 0.0791, 0.3034, 0.0118], ["O", 0.9794, 0.8605, 0.6063], ["O", 0.5764, 0.6626, 0.1495], ["O", 0.3232, 0.8375, 0.8794], ["Sn", 0.0856, 0.7212, 0.6235], ["O", 0.1423, 0.4129, 0.512], ["Sn", 0.4295, 0.1918, 0.3754], ["Sn", 0.3753, 0.8513, 0.6967], ["O", 0.2612, 0.2441, 0.3404], ["O", 0.9388, 0.3759, 0.047], ["O", 0.4502, 0.3655, 0.973], ["O", 0.5511, 0.8289, 0.8385], ["O", 0.669, 0.4098, 0.9737], ["O", 0.2258, 0.8156, 0.2821], ["O", 0.07, 0.2421, 0.166], ["O", 0.3033, 0.238, 0.8101], ["Sn", 0.0118, 0.0484, 0.5786], ["Al", 0.1747, 0.1501, 0.8274], ["O", 0.1391, 0.5761, 0.7206], ["O", 0.8438, 0.3934, 0.511], ["O", 0.2144, 0.02, 0.8994], ["O", 0.7098, 0.791, 0.2607], ["O", 0.3937, 0.5451, 0.4195], ["Sn", 0.2364, 0.9497, 0.3783], ["O", 0.1665, 0.052, 0.4945], ["Al", 0.4865, 0.0903, 0.1024], ["O", 0.5053, 0.8062, 0.5785], ["Sn", 0.4392, 0.1913, 0.7109], ["O", 0.9866, 0.8463, 0.3516], ["O", 0.9951, 0.5976, 0.0115], ["Sn", 0.8298, 0.3878, 0.9062], ["O", 0.3546, 0.6784, 0.6696], ["O", 0.3616, 0.4614, 0.799], ["O", 0.7455, 0.4167, 0.7374], ["O", 0.8418, 0.2272, 0.3178], ["Sn", 0.9599, 0.5139, 0.1698], ["O", 0.7652, 0.8103, 0.5305], ["O", 0.1155, 0.0396, 0.2449], ["Al", 0.9266, 0.3221, 0.4092], ["O", 0.0315, 0.7233, 0.8312], ["Sn", 0.8978, 0.0835, 0.8924], ["O", 0.8137, 0.2329, 0.8346], ["O", 0.0455, 0.1911, 0.9055], ["O", 0.5446, 0.3368, 0.7005], ["O", 0.5357, 0.429, 0.2422], ["O", 0.4607, 0.7433, 0.3353], ["Sn", 0.5626, 0.3318, 0.1095], ["Al", 0.0861, 0.5649, 0.8808], ["Sn", 0.9029, 0.7576, 0.9509], ["Al", 0.2985, 0.3614, 0.9145], ["O", 0.4028, 0.8275, 0.0804], ["Al", 0.2856, 0.5867, 0.7702], ["O", 0.4325, 0.2151, 0.1842], ["O", 0.9441, 0.492, 0.8111], ["O", 0.4735, 0.0386, 0.9505], ["O", 0.737, 0.7083, 0.9946], ["O", 0.8134, 0.011, 0.2363], ["Sn", 0.5979, 0.9907, 0.8277], ["Al", 0.6596, 0.7249, 0.8532], ["O", 0.589, 0.9826, 0.1561], ["O", 0.5938, 0.602, 0.8062], ["Sn", 0.0695, 0.7792, 0.2137], ["O", 0.0022, 0.4262, 0.324], ["O", 0.6505, 0.9771, 0.4205]]}, "run_times": ["r²SCAN and HSE06 on the channel's crystal in our DFT code (8 atoms): 8 s on 16 vCPUs (Intel Xeon).", "melt, quench and vibrations of the glass with PET-MAD, 6 runs (112 atoms): 1,920 to 2,768 s each on 4 vCPUs (AMD EPYC).", "r²SCAN relaxation of the glass in our DFT code, 6 runs (112 atoms): 139 to 294 s each on 16 vCPUs (AMD EPYC, Intel Xeon).", "levels of the glass in our DFT code, once with HSE06 and twice with dielectric-dependent PBE0, 6 runs (112 atoms): 239 to 422 s each on 16 vCPUs (AMD EPYC, Intel Xeon).", "melt and quench of the insulator on the channel with PET-MAD, 10 runs (292 atoms): 765 to 1,965 s each on 16 vCPUs (AMD EPYC, Intel Xeon).", "r²SCAN relaxation of the stack in our DFT code, 10 runs (388 atoms): 215 to 1,196 s each on 16 vCPUs (AMD EPYC, Intel Xeon)."]}